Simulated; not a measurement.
{"subject": "Diffusion of one Os adatom on Au(111)", "series": ["Adatoms on Au(111), in which the adatom changes", "Os adatoms on metals' close-packed faces, in which the substrate's metal changes"], "substrate": "The cell has Au₆₄ and one adatom, in 11.60 × 11.60 Å at 60°, and is 22.6 Å high. It was cut from the fcc crystal (a = 4.101 Å in r²SCAN+rVV10), with close-packed rows along x, and its lowest 32 atoms are held. The clean slab was relaxed in each semilocal method, also from one random shake, which found nothing lower by over 0.02 eV. No other reconstruction was tried, whatever the real face does.", "method": {"r²SCAN+rVV10": "Plane-wave PAW in the DFT code, with a cutoff of 570 eV (the middle of a smooth one), 3 × 3 k-points centred on Γ, Gaussian smearing of 0.15 eV extrapolated to zero, and a dipole correction. Spin is collinear, with a free moment. Each site and saddle is converged to 0.03 eV/Å on DFT's own forces, and each saddle's DFT curvature along its path is negative or nearly zero, unless a doubt says otherwise. Forces had an SCF tolerance of 1e-6 eV an atom, which is looser than the default. Each energy had the default, and the program's search for lower electronic states.", "PBEsol": "Converged in the same way at its own lattice constant (-0.4%), with a cutoff of 420 eV. Its points began at r²SCAN+rVV10's, and it had no search of its own for other sites or paths.", "RPBE": "Converged in the same way at its own lattice constant (+2.4%), with a cutoff of 420 eV. Its points began at r²SCAN+rVV10's, and it had no search of its own for other sites or paths.", "search": "The learned potential PET-MAD-S v1.6.0 and then PET-OMat-S v1.0.0, corrected to this case's 28 r²SCAN+rVV10 points, proposed the structures. From 6 unlike places it found 2 sites and traced 2 paths between sites, and 4 exchanges with one surface atom, of which DFT followed the lowest if it came within about 0.6 eV of the hops. Every energy here is DFT's, but which sites a saddle joins, and the stability of each point in other directions, rest on that corrected potential.", "left_out": "The energies have no zero-point or thermal part, and no spin–orbit coupling. The cell is neutral, and the surface has no defects but those named."}, "known_errors": ["Against 87 measured barriers on flat faces, mostly of metals, r²SCAN+rVV10's median error is 26% (0.08 eV), more often too high than too low, which misses our mark of 20%. Between cases that share an adatom or a substrate and differ by over 0.1 eV, it has the right order in 169 of 186 pairs, with a mean error of 47% of the mean difference. The measurements have errors too, and those of different laboratories sometimes differ severalfold. On the 67 that all three have, the median errors are 25% in r²SCAN+rVV10, 26% in PBEsol and 19% in RPBE.", "Against 26 measured adsorption energies of metal atoms, nearly all on metals, r²SCAN+rVV10's median error is 26% (0.53 eV; always guessing the measured median gives 15%), and it binds too strongly in 21. That misses our mark of 10%.", "A harder search from other starts, begun on another potential, was made for 24 random cases of this sort. It changed none of 31 barriers by over 0.03 eV, and 2 more had a value in only one of the searches. Rearranged structures are only met by chance, and it met one over 0.1 eV below the usual search's lowest in 1 of those cases. In one its lowest site was 1.6 eV (20%) higher.", "In 15 random cases on flat metals, two more layers with a finer k-mesh and more vacuum changed barriers by a mean of 0.01 eV (2% of their mean size) and at most 0.03 eV, and adsorption energies by a mean of 0.04 eV (1% or less of their mean size) and at most 0.14 eV. In 1 case the larger cell gave no barrier. In one more the two cells' lowest sites were unlike structures, 2.8 eV apart.", "In 11 random cases on flat metals, a wider cell changed barriers by a mean of 0.01 eV (3% of their mean size) and at most 0.07 eV, and adsorption energies by a mean of 0.04 eV (1% of their mean size) and at most 0.11 eV. In one more the two cells' lowest sites were unlike structures, 1.1 eV apart."], "meanings": "An adsorption energy is from the clean slab and the free atom, and is negative where the atom binds. A barrier for hopping is the highest saddle on the lowest route that was found from the adatom's lowest site to a copy of it, less that site's energy. A structure counts as rearranged, and not as a site, if an atom of the slab has left its place, or if the adatom lies over 2 Å below where it would touch the slab from above (by covalent radii). In an exchange the adatom takes a surface atom's place, and that atom becomes the adatom. Its barrier also counts from the lowest site.", "energies_eV": {"barrier for hopping, in the easiest direction": {"r²SCAN+rVV10": 0.131, "PBEsol": 0.113, "RPBE": 0.092}, "barrier for exchange with a surface atom": {"r²SCAN+rVV10": 0.659, "PBEsol": 0.633, "RPBE": 0.309}, "adsorption energy": {"r²SCAN+rVV10": -3.604, "PBEsol": -4.051, "RPBE": -2.82}, "energy after an exchange, from the adatom's lowest site": {"r²SCAN+rVV10": -1.444}}, "agreement_between_methods": ["The barrier for hopping spans 0.039 eV among these 3 methods, or 35% of their mean size.", "The adsorption energy spans 1.231 eV among these 3 methods, or 35% of their mean size.", "Of the easiest hop and exchange, the easiest hop is lower in r²SCAN+rVV10, PBEsol and RPBE.", "They agree on the sign of each energy that more than one of them gives."], "rates_per_second": {"about": "At 25, 100, 250 and 400 °C, for crossing one copy of that saddle from the site that its barrier counts from, by transition-state theory with no tunnelling or recrossing. Every method takes r²SCAN+rVV10's prefactors, which treat the adatom alone, on a held slab, as a quantum harmonic oscillator. The prefactors haven't been checked against measurements, and an error of 0.1 eV in a barrier changes a rate 49-fold at 25 °C and 5.6-fold at 400 °C.", "hopping, in the easiest direction": {"prefactor": "2.1e12, 2.1e12, 2.1e12, 2.1e12 (from vibrations of 2.6, 2.6 and 3.6 THz at the site, and 3.2 and 3.6 THz across the saddle)", "note": "The barrier is under 3 kT from 100 °C in RPBE, and from 250 °C in r²SCAN+rVV10 and PBEsol. The motion is then no longer by separate hops, and the rate is only a scale.", "r²SCAN+rVV10": "1.3e10, 3.6e10, 1.2e11, 2.2e11", "PBEsol": "2.6e10, 6.3e10, 1.7e11, 3.0e11", "RPBE": "5.9e10, 1.2e11, 2.8e11, 4.4e11", "fastest_over_slowest": "4.6, 3.4, 2.4, 2"}, "exchange with a surface atom": {"prefactor": "2.1e12, 2.1e12, 2.1e12, 2.1e12 (assumed to be that for hopping in the easiest direction, so these rates may be tenfold off or more)", "r²SCAN+rVV10": "1.5e1, 2.7e3, 9.5e5, 2.5e7", "PBEsol": "4.3e1, 6.0e3, 1.7e6, 3.9e7", "RPBE": "1.3e7, 1.4e8, 2.2e9, 1.0e10", "fastest_over_slowest": "8.2e5, 5.3e4, 2.4e3, 4.2e2"}}, "routes_in_r²SCAN+rVV10": {"barrier for hopping, in the easiest direction": "Routes of this height span the whole plane. On the corrected potential one of them has 2 moves, of 1.7 and 1.7 Å, and advances by (-1.4, 2.5) Å.", "barrier for exchange with a surface atom": "On the corrected potential the Au atom that is pushed out ends 2.6 Å from where the adatom was."}, "sites_and_saddles_in_r²SCAN+rVV10": {"lowest site": {"place": "an fcc hollow (above no atom of the second layer)", "nearest_neighbours_A": "3 Au at 2.57", "height_over_the_clean_slab's_outermost_atom_A": 1.74, "most_displaced_atom_of_the_slab": "Au, by 0.21 Å", "adatom's_Bader_charge_e": 0.31, "adatom's_Hirshfeld_moment_muB": 3.04, "cell's_moment_muB": 2.86, "change_in_the_work_function_eV": -0.37, "atoms_around_the_adatom_A": "Os 0.00 0.00 0.00; Au 0.00 1.88 -1.75; Au -1.63 -0.94 -1.75; Au 1.63 -0.94 -1.75; Au -2.92 1.69 -1.76; Au 2.92 1.69 -1.76; Au 0.00 -3.38 -1.76"}, "saddle of the hop": {"energy_over_the_lowest_site_eV": 0.131, "place": "0.4 Å from a bridge", "nearest_neighbours_A": "2 Au at 2.54, 1 Au at 2.69", "height_over_the_clean_slab's_outermost_atom_A": 1.74, "most_displaced_atom_of_the_slab": "Au, by 0.29 Å", "adatom's_Bader_charge_e": 0.3, "adatom's_Hirshfeld_moment_muB": 3.0, "cell's_moment_muB": 2.75, "change_in_the_work_function_eV": -0.34, "adatom's_rough_share_of_the_motion_along_the_path": 0.62, "atoms_around_the_adatom_A": "Os 0.00 0.00 0.00; Au -1.20 1.29 -1.82; Au 0.52 -1.69 -1.82; Au 1.89 1.09 -1.57; Au -2.39 -1.38 -1.62; Au 0.43 3.66 -1.75; Au 3.38 -1.45 -1.75; Au 0.41 0.23 -4.08"}, "saddle of the exchange": {"energy_over_the_lowest_site_eV": 0.659, "nearest_neighbours_A": "1 Au at 2.49, 1 Au at 2.54, 1 Au at 2.58, 1 Au at 2.91", "height_over_the_clean_slab's_outermost_atom_A": 1.5, "most_displaced_atom_of_the_slab": "Au, by 1.89 Å, with its neighbours 1 Os at 2.49, 1 Au at 2.64, 1 Au at 2.66 Å", "adatom's_Bader_charge_e": 0.41, "adatom's_Hirshfeld_moment_muB": 2.88, "cell's_moment_muB": 2.87, "change_in_the_work_function_eV": -0.19, "adatom's_rough_share_of_the_motion_along_the_path": 0.36, "atoms_around_the_adatom_A": "Os 0.00 0.00 0.00; Au -2.25 -1.06 0.01; Au 1.90 -0.53 -1.60; Au 0.11 2.12 -1.46; Au -0.04 -2.60 -1.30; Au -2.75 2.01 -1.48; Au 3.09 2.09 -1.53; Au 0.15 -1.27 -3.84; Au -1.28 1.17 -3.82"}, "end of the exchange": {"energy_over_the_lowest_site_eV": -1.444, "nearest_neighbours_A": "1 Au at 2.56, 1 Au at 2.73, 2 Au at 2.75, 1 Au at 2.79, 1 Au at 2.80, 2 Au at 2.84, 2 Au at 3.00", "height_over_the_clean_slab's_outermost_atom_A": -0.22, "most_displaced_atom_of_the_slab": "Au, by 2.35 Å, with its neighbours 1 Os at 2.56, 2 Au at 2.77 Å", "place": "in the place of the atom that it pushed out", "adatom's_Bader_charge_e": 0.36, "adatom's_Hirshfeld_moment_muB": 1.22, "cell's_moment_muB": 1.34, "change_in_the_work_function_eV": -0.17, "atoms_around_the_adatom_A": "Os 0.00 0.00 0.00; Au 0.00 -1.33 2.18; Au 0.00 1.63 -2.19; Au 1.44 -0.89 -2.17; Au -1.44 -0.89 -2.17; Au 1.42 2.39 0.24; Au -1.42 2.39 0.24; Au -2.83 -0.07 0.26; Au 2.83 -0.07 0.26; Au 1.48 -2.60 0.23; Au -1.48 -2.60 0.22; Au 2.91 1.62 -2.16; Au -2.91 1.62 -2.16; Au 0.00 -3.43 -2.16"}, "other site 1": {"energy_over_the_lowest_site_eV": 0.087, "place": "an hcp hollow (above an atom of the second layer)", "nearest_neighbours_A": "3 Au at 2.57", "height_over_the_clean_slab's_outermost_atom_A": 1.78, "most_displaced_atom_of_the_slab": "Au, by 0.20 Å", "adatom's_Bader_charge_e": 0.31, "adatom's_Hirshfeld_moment_muB": 3.06, "cell's_moment_muB": 2.84, "change_in_the_work_function_eV": -0.36, "atoms_around_the_adatom_A": "Os 0.00 0.00 0.00; Au -1.62 0.94 -1.76; Au 0.00 -1.87 -1.76; Au 1.62 0.94 -1.76; Au -2.92 -1.69 -1.77; Au 0.00 3.38 -1.78; Au 2.93 -1.69 -1.78; Au 0.00 0.00 -4.10"}}, "clean_surface": {"work_function_eV": {"r²SCAN+rVV10": 5.18, "PBEsol": 5.23, "RPBE": 4.95}, "top_layer's_d_band_centre_from_the_Fermi_level_eV": {"r²SCAN+rVV10": {"Au": -3.71}}}, "free_atom": {"moment_muB": {"r²SCAN+rVV10": 4.0, "PBEsol": 4.0, "RPBE": 4.0}}, "run_times": ["r²SCAN+rVV10 relaxation of a bulk metal in the DFT code (1 atoms): 8 s on 8 vCPUs (AMD EPYC).", "r²SCAN+rVV10 relaxation of a clean slab (64 atoms): 400 s on 16 vCPUs (AMD EPYC).", "search for sites and paths on the learned potential PET-MAD-S v1.6.0 (65 atoms): 246 s on 8 vCPUs (AMD EPYC).", "r²SCAN+rVV10 single points that steer the search in the DFT code, 8 runs (65 atoms): 16 to 21 s each on one H100.", "search for sites and paths on the learned potential PET-OMat-S v1.0.0, corrected to the DFT points so far, 4 runs (65 atoms): 106 to 210 s each on 8 vCPUs (AMD EPYC, Intel Xeon).", "r²SCAN+rVV10 points that settle a minimum, and its search for lower states, in the DFT code, 3 runs (65 atoms): 49 to 55 s each on one H100.", "r²SCAN+rVV10 points that settle a saddle, and its search for lower states, in the DFT code, 3 runs (65 atoms): 50 to 62 s each on one H100.", "r²SCAN+rVV10 single point of a clean slab, with the search for lower states, in the DFT code (64 atoms): 752 s on 16 vCPUs (Intel Xeon).", "r²SCAN+rVV10 states of a free atom in the DFT code (1 atoms): 363 s on 8 vCPUs (AMD EPYC).", "r²SCAN+rVV10 single points for the adatom's vibrations in the DFT code, 2 runs (65 atoms): 39 to 40 s each on one H100.", "PBEsol relaxation of a bulk metal in the DFT code (1 atoms): 7 s on 8 vCPUs (AMD EPYC).", "PBEsol relaxation of a clean slab, 2 runs (64 atoms): 18 to 185 s each on 16 vCPUs (AMD EPYC).", "PBEsol single point of a clean slab, with the search for lower states, in the DFT code (64 atoms): 193 s on 16 vCPUs (AMD EPYC).", "PBEsol states of a free atom in the DFT code (1 atoms): 23 s on 8 vCPUs (AMD EPYC).", "PBEsol points that settle a minimum, and its search for lower states, in the DFT code, 2 runs (65 atoms): 28 to 31 s each on one H100.", "PBEsol points that settle a saddle, and its search for lower states, in the DFT code, 2 runs (65 atoms): 34 to 36 s each on one H100.", "RPBE relaxation of a bulk metal in the DFT code (1 atoms): 7 s on 8 vCPUs (AMD EPYC).", "RPBE relaxation of a clean slab, 2 runs (64 atoms): 19 to 195 s each on 16 vCPUs (AMD EPYC).", "RPBE single point of a clean slab, with the search for lower states, in the DFT code (64 atoms): 187 s on 16 vCPUs (AMD EPYC).", "RPBE states of a free atom in the DFT code (1 atoms): 55 s on 8 vCPUs (AMD EPYC).", "RPBE points that settle a minimum, and its search for lower states, in the DFT code, 2 runs (65 atoms): 29 to 35 s each on one H100.", "RPBE points that settle a saddle, and its search for lower states, in the DFT code, 2 runs (65 atoms): 40 to 51 s each on one H100."]}